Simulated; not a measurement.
{"formula": "Ta4OTe9I4", "space_group": "C2/c", "property": "relaxed structure and formation energy", "method": {"name": "r²SCAN+rVV10", "program": "our DFT code", "known_error": "On crystals of molecules or chains in our tests, it missed measured formation enthalpies by 0.07 eV per atom and volumes by 3% on average. Its competing phases and elements may have used any of our builds. Put on one zero, their energies agreed within 0.13 meV per atom in nine of ten, but about one magnetic run in fifty ended in another state."}, "notes": ["The values with spin–orbit coupling rest on a further run, with no atom moved. All the others leave it out. In our tests on six compounds, our DFT code and VASP differed by 0.01 eV per atom on average in the coupling's effect on the formation energy.", "The hull is built from a list of measured and predicted phases of these elements, in the same method. Most of those were relaxed by a learned potential and then loosely by DFT, which in a few left the potential's cell as it was.", "In our tests the cohesive energies of 22 transition metals missed by 0.4 eV per atom on average, and a compound carries its elements' errors in proportion.", "A label such as Ta1 counts that element's sites, in the structure's order.", "Our list of phases has no other structure of this formula, so none was compared.", "Without spin–orbit coupling, a narrow gap in r²SCAN+rVV10 of a compound of Sb, Te, Hg or Tl can be too wide as well as too narrow."], "caution": "Some of these results are doubtful; see the notes after them.", "structure": {"cell": {"a": 21.957, "b": 6.208, "c": 20.332, "beta": 122.39}, "sites": [["Ta", "8f", 0.0642, 0.0516, 0.3627], ["Ta", "8f", 0.0764, 0.288, 0.2376], ["O", "4e", 0, 0.104, 0.25], ["Te", "4e", 0, 0.648, 0.25], ["Te", "8f", 0.0187, 0.3516, 0.4284], ["Te", "8f", 0.0623, 0.0127, 0.6273], ["Te", "8f", 0.1709, 0.3568, 0.4033], ["Te", "8f", 0.1818, 0.011, 0.8374], ["I", "8f", 0.1412, 0.2021, 0.9966], ["I", "8f", 0.1763, 0.4599, 0.7251]], "relaxed_in": "r²SCAN+rVV10", "before_relaxation": {"source": "a measured one from the Crystallography Open Database", "space_group": "C2/c", "cell": {"a": 21.97, "b": 6.155, "c": 19.98, "beta": 122.08}, "sites": [["Ta", "8f", 0.0645, 0.056, 0.3611], ["Ta", "8f", 0.078, 0.295, 0.2364], ["O", "4e", 0, 0.164, 0.25], ["Te", "4e", 0, 0.674, 0.25], ["Te", "8f", 0.0224, 0.3579, 0.4315], ["Te", "8f", 0.0588, 0.0084, 0.624], ["Te", "8f", 0.172, 0.3634, 0.4045], ["Te", "8f", 0.1816, 0.0059, 0.8364], ["I", "8f", 0.143, 0.1975, 0.9986], ["I", "8f", 0.1752, 0.4484, 0.7204]]}}, "values": {"formation_energy_eV_per_atom": -0.582, "energy_above_hull_meV_per_atom": 28, "cohesive_energy_eV_per_atom": 4.17, "band_gap_eV": 0.61, "gap_is_direct": false, "least_direct_gap_eV": 0.63, "density_g_per_cm3": 6.8, "volume_Å3_per_atom": 32.5, "magnetic_order": "none", "formation_energy_with_spin_orbit_eV_per_atom": -0.572, "band_gap_with_spin_orbit_eV": 0.61, "least_direct_gap_with_spin_orbit_eV": 0.63, "dimensions_of_bonding": 1, "is_polar": false, "nearest_neighbours_Å": {"Ta–O": 1.97, "Te–Te": 2.72, "Ta–I": 2.8, "O–Te": 2.83}, "neighbours": {"Ta1 and Ta2": "1 O at 1.97 to 2.15 Å, 5 Te at 2.77 to 3.17 Å, 1 I at 2.80 to 2.82 Å and 2 Ta at 3.02 to 3.07 Å", "O": "4 Ta (2 at 1.97 and 2 at 2.15 Å)", "Te1": "1 O at 2.83 Å and 4 Ta (2 at 2.89 and 2 at 3.17 Å)", "Te2, Te3, Te4 and Te5": "1 Te at 2.72 Å and 2 Ta at 2.77 to 2.92 Å", "I1 and I2": "1 Ta at 2.80 to 2.82 Å"}, "lowest_mixture_of_other_formulas": [{"formula": "Ta2Te6I", "space_group": "P2_1/c", "share_of_atoms": 0.708, "formation_energy_eV_per_atom": -0.36, "structure_is_by_analogy": true}, {"formula": "TaI5", "space_group": "Pnma", "share_of_atoms": 0.139, "formation_energy_eV_per_atom": -0.528, "structure_is_from": "the Materials Project"}, {"formula": "TaO2I", "space_group": "Cmcm", "share_of_atoms": 0.111, "formation_energy_eV_per_atom": -2.373, "structure_is_by_analogy": true}, {"formula": "TaTe2", "space_group": "C2/m", "share_of_atoms": 0.042, "formation_energy_eV_per_atom": -0.428, "structure_is_from": "the Materials Project"}], "energy_above_that_mixture_meV_per_atom": 28}, "measured": ["Measured at 298 K: a = 21.970 Å, b = 6.155 Å, c = 19.980 Å and β = 122.08° (Huang et al., Acta Crystallographica C, 1998; COD 2007468). The relaxed volume is 2.2% larger. In the measured cell, the relaxed fractional coordinates put the farthest atom 0.37 Å from its measured place. One Ta atom's nearest O in the measured crystal lies at 2.04 Å, and in the relaxed one those two lie 2.15 Å apart. Either the calculation or the measurement may be at fault, since published coordinates are often much less sure than the cell.", "Measured: volume 31.80 Å³/atom (298 K, diffraction)."], "notes_on_the_results": {"notes": ["DFT reaches this structure both by itself and after a learned potential has taken the relaxation's first steps. No distortion of lower symmetry was looked for, except any that an order of spins or orbitals brings, so the crystal may be unstable against one.", "With a gap as narrow as this crystal's, r²SCAN+rVV10 can put the wrong valley lowest, as it does in Ge.", "Through its 1 O, 5 Te and 1 I, each Ta shares faces with 2 Ta, an edge with 1 Ta, and corners with 2 Ta.", "The strongest bonds, judged by their lengths, form chains, and the shortest contact between those is Te–Te at 3.83 Å.", "The formation energy is relative to bcc Ta, O₂ molecules, trigonal Te and solid I₂.", "The relaxed crystal is itself among the listed phases, one from the Materials Project, and the Materials Project or the COD lists a sample in its space group.", "No moments survive from a start with parallel spins.", "The band gap is indirect, from a point near k = (0, 0.19, 0) to Γ. At their nearest, the two edges' k-points lie 0.20 Å⁻¹ apart. The least direct gap lies at Γ. Here k is in the reciprocal axes of the conventional cell.", "Spin–orbit coupling changes the gap by at most a third, and on average narrows the direct gaps by under a third of the least one, so the bands are taken not to be inverted by it. Its band edges weren't searched for again with spin–orbit coupling, so its gap with that may be too wide."]}, "run_times": {"relaxation_and_ground_state": ["The learned potential PET-MAD, first guess at the structure, which DFT may not use (36 atoms): 17 s on 4 vCPUs (AMD EPYC).", "Our DFT code, r²SCAN+rVV10 single point, 5 runs (36 atoms): from 10 s (24 k-points) to 18 s (40 k-points) on 16 vCPUs (AMD EPYC), summing to 73 s.", "Our DFT code, r²SCAN+rVV10 relaxation, 4 runs (36 atoms): from 54 s (24 k-points, 12 steps) to 1.7 min (24 k-points, spin-polarised, 13 steps) on 16 vCPUs, summing to 5.3 min.", "Our DFT code, r²SCAN+rVV10 single point with band energies, 2 runs (36 atoms, 20 k-points): 28 s (bands at 14 k-points) and 1.7 min (bands at 61 k-points) on 16 vCPUs (Intel Xeon).", "Our DFT code, r²SCAN+rVV10+SOC single point with band energies (36 atoms, 24 k-points, bands at 13 k-points): 3.2 min on 16 vCPUs (Intel Xeon).", "Together these used 3.2 vCPU-hours."]}}